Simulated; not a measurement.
{"formula": "Y4In5Ga2", "space_group": "P2/m", "property": "electric field gradients and quadrupole couplings", "method": {"name": "r²SCAN", "program": "dft", "known_error": "In our tests on 74 crystals, 83 quadrupole couplings of various elements lay typically 10% from the measured ones, and within 25% four times in five, though small ones can be far off."}, "notes": ["The gradients are for atoms at rest. Vzz is the tensor's principal value of largest size. A coupling is the size of eQVzz/h, for the isotope's tabulated quadrupole moment Q (Stone, IAEA, INDC(NDS)-0833, 2021). A site's number counts its element's sites in the structure's order.", "Spin–orbit coupling is left out, which can move the gradients at and beside In. In our tests it moved some heavy elements' by next to nothing, and Bi's in Bi₂Se₃ by over half."], "caution": "Some of these results are doubtful; see the notes after them.", "values": {"sites": {"Y1": {"Vzz_1e21_V_per_m2": -3.6, "asymmetry": 0.93}, "Y2": {"Vzz_1e21_V_per_m2": 3.16, "asymmetry": 0.41}, "In1": {"Vzz_1e21_V_per_m2": -15.4, "asymmetry": 0.88, "isotope": "115In", "quadrupole_coupling_size_MHz": 288, "highest_NQR_line_MHz": 44.9}, "In2": {"Vzz_1e21_V_per_m2": -5.13, "asymmetry": 0.98, "isotope": "115In", "quadrupole_coupling_size_MHz": 95.8, "highest_NQR_line_MHz": 14.6}, "In3": {"Vzz_1e21_V_per_m2": -5.23, "asymmetry": 0.94, "isotope": "115In", "quadrupole_coupling_size_MHz": 97.7, "highest_NQR_line_MHz": 15.1}, "Ga": {"Vzz_1e21_V_per_m2": 1.72, "asymmetry": 0.97, "isotope": "69Ga", "quadrupole_coupling_size_MHz": 7.13, "highest_NQR_line_MHz": 4.09}}}, "structure": {"cell": {"a": 7.799, "b": 3.765, "c": 9.31, "beta": 93.36}, "sites": [["Y", "2m", 0.2619, 0, 0.5814], ["Y", "2m", 0.2999, 0, 0.1403], ["In", "1b", 0, 0.5, 0], ["In", "2n", 0.051, 0.5, 0.3327], ["In", "2n", 0.3525, 0.5, 0.8624], ["Ga", "2n", 0.4256, 0.5, 0.3739]], "relaxed_in": "r²SCAN", "starting_structure": "a calculated one from the Alexandria database"}, "ground_state": {"method": "r²SCAN", "program": "dft", "energy_above_hull_meV_per_atom": 68, "magnetic_order": "none"}, "notes_on_the_results": {"notes": ["At Ga, a coarser mesh of k-points changes the gradient by 8%.", "By Löwdin's projections, Ga's p orbital along the axis of Vzz holds 0.77 electrons, and the two across it 0.80 each on average. These counts move charge from anions to cations, so they compare only between sites with like neighbours, and to about 0.03 electron. In our tests an imbalance of under 0.2 electron followed the gradient poorly.", "At Y1, Y2, In1, In2 and In3, a coarser mesh of k-points may change the gradient by up to a quarter, or by 0.04 × 10²¹ V/m² where it is small.", "Where the asymmetry is near 1, Vzz's sign and axis say little."]}, "run_times": {"this_property": ["r²SCAN single point with electric field gradients, 2 runs (11 atoms): 7 s (320 k-points) and 20 s (660 k-points) on 16 vCPUs (AMD EPYC).", "r²SCAN single point (11 atoms, 320 k-points): 17 s on 16 vCPUs (AMD EPYC).", "Together these used 12 vCPU-minutes."]}}